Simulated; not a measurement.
{"formula": "KVH2Cl8", "space_group": "P-1", "property": "Bader charges", "method": {"name": "r²SCAN+rVV10, with Bader's analysis of the density", "program": "our DFT code", "known_error": "In our tests on over 100 crystals, our DFT code's and VASP's mean charges of an element differed by 0.01 e in the median, and by about 0.3 e at most, in perchlorates, where our DFT code's match a calculation with all the electrons."}, "notes": ["Sites are numbered by element in the order of the structure's list, and are given only where an element's atoms differ by 0.05 e or more.", "A Bader charge is not an oxidation state: in a salt it's usually smaller, and in an alloy it also counts how the atoms share the space.", "Our own script averages the atoms' charges, and gives any maximum of the density on a bond between two like atoms of a non-metal or metalloid to those atoms."], "caution": "The crystal's structure or ground state is in some doubt; see the notes after the results.", "values": {"mean_charges_e": {"K": 0.89, "V": 2.01, "H": 0.37, "Cl": -0.45}, "charges_of_unlike_sites_e": {"Cl1": -0.5, "Cl2": -0.48, "Cl3": -0.45, "Cl4": -0.39}, "mean_basin_volumes_Å3": {"K": 21.9, "V": 7.7, "H": 3.5, "Cl": 29.9}}, "structure": {"cell": {"a": 5.943, "b": 6.052, "c": 8.54, "alpha": 75.2, "beta": 80.02, "gamma": 77}, "sites": [["K", "1a", 0, 0, 0], ["V", "1b", 0, 0, 0.5], ["H", "2i", 0.4585, 0.7115, 0.2748], ["Cl", "2i", 0.142, 0.2184, 0.2603], ["Cl", "2i", 0.0841, 0.2418, 0.634], ["Cl", "2i", 0.3561, 0.7749, 0.5252], ["Cl", "2i", 0.5114, 0.6969, 0.1222]], "relaxed_in": "r²SCAN+rVV10", "starting_structure": "a calculated one from the Alexandria database"}, "ground_state": {"method": "r²SCAN+rVV10", "program": "our DFT code", "energy_above_hull_meV_per_atom": 36, "magnetic_order": "none"}, "notes_on_the_results": {"notes": ["The basins leave out 4% of the cell, where the density is under 0.001 electrons per bohr³.", "The remaining notes are on the crystal's structure and ground state.", "At its size, the gap in r²SCAN+rVV10 is typically 20 to 40% too narrow, by our tests, and can be under half the real one."]}, "run_times": {"this_property": ["Our DFT code, r²SCAN+rVV10 single point with Bader charges (12 atoms, 144 k-points): 20 s on 16 vCPUs (Intel Xeon)."]}}